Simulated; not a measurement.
{"formula": "Ag2P2O7", "space_group": "C2/c", "property": "lattice thermal conductivity", "of": {"temperature_K": 600}, "method": {"name": "the phonons' Boltzmann equation with three-phonon, four-phonon and isotope scattering but none by spins, and wave-like tunnelling between branches, on forces from r²SCAN", "program": "The DFT code, phono3py 4.13 and FourPhonon 1.3, with our own scripts for the force constants", "known_error": "In our test of r²SCAN near 300 K on 7 crystals with such strongly damped phonons, it was typically a factor of 1.4 from the measured value, and mostly too low. None of those was a metal or a magnet, or held hydrogen."}, "notes": ["The crystal is taken as perfectly ordered, and any mixing of its elements on one kind of site, as in a solid solution, would usually lower the conductivity, and greatly if their masses differ widely.", "The conductivity is a mean over directions, for the perfect lattice as it is at 0 K, whether or not that survives to this temperature.", "The force constants were fitted to the forces in 70 randomly displaced supercells, with Born charges found by perturbation theory with PBEsol+U, on the crystal as relaxed in that, with a U of 5 eV on Ag.", "The forces are those of the ferrimagnetic state that was calculated, at 0 K. Heat that the spins carry is left out, and so is their scattering of phonons. That scattering would lower the lattice's part, above all where the spins are disordered. In our test at 300 K, MnF₂, MnO and MnTe, and NiO and Fe₂O₃ with a U, came out at 0.7 to 1.4 times their measured conductivities, but Cr₂O₃ at 3.4 times.", "The strongest bonds set the cubic forces' share, which says little of a loosely held atom.", "The carriers' medians are weighted by the heat that each mode carries, and that of the free path needn't be the product of the other two. These medians follow whichever modes still carry the heat, so more scattering can raise them.", "Branches are counted from the lowest at each wavevector.", "The phonons' mesh has 270 wavevectors, and a listed mode's share of the heat is that of all its equivalent wavevectors together. The modes nearest Γ also stand for the longer waves that the mesh misses, so their shares, and those of the lowest frequencies, depend on the mesh. The four-phonon rates are sampled at random, so the lifetime and share of a mode that is scattered mostly that way can be far off.", "Tunnelling between branches is in the conductivity, and is left out of the shares of the heat and of the medians.", "An element's sites are numbered in the order in which the structure lists them.", "The heat capacity and the diffusivity too are the vibrations' alone.", "Wavevectors q are in the reciprocal axes of the conventional cell.", "The remaining notes are on the crystal's structure and ground state.", "r²SCAN can choose the wrong magnetic order, or give one to a crystal that really has none."], "caution": "Some of these results are doubtful; see the notes after them.", "structure": {"cell": {"a": 13.695, "b": 5.066, "c": 8.607, "beta": 97.22}, "sites": [["Ag", "4a", 0, 0, 0], ["Ag", "4c", 0.25, 0.25, 0], ["P", "8f", 0.1069, 0.3888, 0.2622], ["O", "4e", 0, 0.5317, 0.25], ["O", "8f", 0.1101, 0.2701, 0.0963], ["O", "8f", 0.1117, 0.1819, 0.3896], ["O", "8f", 0.1829, 0.3958, 0.7847]], "relaxed_in": "r²SCAN", "starting_structure": "a guess, made by putting other elements into another crystal's structure, and relaxing or resizing it with learned potentials"}, "values": {"conductivity_W_per_m_K": 1.4, "conductivity_by_axis_W_per_m_K": {"a": 1.7, "b": 1.1, "c": 1.4}, "principal_conductivities_W_per_m_K": [1.1, 1.4, 1.8], "isotopically_pure_conductivity_W_per_m_K": 1.4, "conductivity_in_100_nm_grains_W_per_m_K": 1.3, "conductivity_by_axis_within_one_100_nm_grain_W_per_m_K": {"a": 1.6, "b": 1.0, "c": 1.3}, "frequency_below_which_heat_is_carried_in_100_nm_grains_cm-1": {"50%": 52, "90%": 268}, "percent_of_heat_by_the_lowest_three_branches_in_100_nm_grains": 51, "lattice_thermal_diffusivity_mm2_per_s": 0.53, "isochoric_heat_capacity_MJ_per_m3_K": 2.69, "heat_carriers": {"median_free_path_nm": 5.6, "median_speed_km_per_s": 2.1, "median_lifetime_ps": 3.1, "percent_of_heat_capacity_that_carries_half_the_heat": 0.88}, "frequency_below_which_heat_is_carried_cm-1": {"50%": 43, "90%": 218}, "percent_of_heat_by_frequency_cm-1": {"0 to 50": 55, "50 to 100": 25, "100 to 150": 5, "150 to 200": 4, "200 to 250": 3, "250 to 300": 2, "300 to 350": 3, "350 to 400": 2, "over 400": 3}, "percent_of_heat_by_branch": {"1": 27, "2": 17, "3": 13, "4": 5, "5": 3, "6": 5, "7 to 66": 29}, "modes_that_carry_the_most_heat": [{"branch": 3, "at": "q = (0, 0, 1/5)", "equivalent_wavevectors": 2, "frequency_cm-1": 31, "speed_km_per_s": 4.0, "lifetime_ps": 12, "percent_of_heat": 4.1}, {"branch": 3, "at": "q = (1/3, 0, 0)", "equivalent_wavevectors": 2, "frequency_cm-1": 43, "speed_km_per_s": 5.0, "lifetime_ps": 5.3, "percent_of_heat": 3.0}, {"branch": 2, "at": "q = (1/3, 0, 0)", "equivalent_wavevectors": 2, "frequency_cm-1": 25, "speed_km_per_s": 3.0, "lifetime_ps": 14, "percent_of_heat": 2.9}, {"branch": 1, "at": "q = (0, 1/9, 1/5)", "equivalent_wavevectors": 4, "frequency_cm-1": 15, "speed_km_per_s": 2.3, "lifetime_ps": 15, "percent_of_heat": 2.9}, {"branch": 1, "at": "q = (0, 0, 1/5)", "equivalent_wavevectors": 2, "frequency_cm-1": 20, "speed_km_per_s": 3.7, "lifetime_ps": 9.3, "percent_of_heat": 2.8}, {"branch": 2, "at": "q = (0, 0, 1/5)", "equivalent_wavevectors": 2, "frequency_cm-1": 23, "speed_km_per_s": 2.6, "lifetime_ps": 17, "percent_of_heat": 2.5}, {"branch": 1, "at": "q = (0, 1/9, 0)", "equivalent_wavevectors": 2, "frequency_cm-1": 16, "speed_km_per_s": 2.1, "lifetime_ps": 26, "percent_of_heat": 2.4}, {"branch": 3, "at": "q = (0, 1/9, 0)", "equivalent_wavevectors": 2, "frequency_cm-1": 23, "speed_km_per_s": 3.0, "lifetime_ps": 12, "percent_of_heat": 2.0}], "heat_capacity_weighted_anharmonic_linewidth_percent_of_frequency": 6.7, "that_linewidth_without_four_phonon_scattering_percent": 3.5, "cubic_forces_at_classical_thermal_displacements_percent_of_harmonic": 20, "four_phonon_percent_of_heat_carrying_phonons_scattering": 42, "tunnelling_percent_of_conductivity": 38}, "ground_state": {"method": "r²SCAN", "program": "dft", "energy_above_hull_meV_per_atom": 0, "magnetic_order": "ferrimagnetic"}, "notes_on_the_results": {"notes": ["The direction of the lowest principal value lies along b.", "The conductivity would be 61% higher without four-phonon scattering, and unchanged in the relaxation-time approximation.", "Our own correction for the longest sound waves, which phono3py's mesh samples poorly, gives 10% of the conductivity.", "The grains' walls are taken to scatter every phonon. The conductivity in grains includes 0.55 W/(m K) of tunnelling, which was calculated again with the walls' scattering added to the modes' widths. The values by axis within one grain include tunnelling.", "Tunnelling isn't calculated again for the mean values without four-phonon scattering and with one isotope of each element, but is held at 0.54 W/(m K).", "By the fitted force constants, the lowest optical mode at Γ is 48 cm⁻¹, with 86% of its kinetic energy on Ag (52% on Ag1 and 34% on Ag2) and 13% on O; and the lowest mode of the waves that double the cell, at the zone-boundary point q = (1, 0, 0), is 40 cm⁻¹, with 74% of its kinetic energy on Ag (74% on Ag1) and 23% on O (13% on O3). Under 40 cm⁻¹ the fit can be off by tens of cm⁻¹, and can hide a weak instability. A mode can be low because its atoms are heavy, so these shares needn't show which atom is held most loosely.", "At 600 K its phonons are strongly damped. Heat then also shifts their frequencies, which is left out, and can change the value by a third or more.", "A separate calculation of its harmonic spectrum, by frozen waves, found no imaginary mode at its own wavevectors.", "The remaining notes are on the crystal's structure and ground state.", "Its opposed Ag moments are equal, as in an antiferromagnet, and it counts as ferrimagnetic only because no symmetry relates their sites.", "Without a U, the gap in r²SCAN of a compound with moments on an open d shell can be several times too narrow."]}, "run_times": {"this_property": ["Drawing of randomly displaced supercells: 2 s on 4 vCPUs (AMD EPYC).", "r²SCAN single point, 74 runs (spin-polarised): from 19 s (66 atoms, 8 k-points) to 76 s (110 atoms, 12 k-points) on 16 vCPUs (AMD EPYC), summing to 46 min.", "PBEsol+U single point, 4 runs (22 atoms, spin-polarised): from 12 s (24 k-points, light settings) to 17 s (36 k-points) on 4 vCPUs (AMD EPYC), summing to 57 s.", "PBEsol+U single point, 2 runs (22 atoms, spin-polarised): 19 s (162 k-points) and 20 s (192 k-points) on 16 vCPUs (AMD EPYC).", "PBEsol+U search for the lowest filling of the orbitals, 2 runs (22 atoms, spin-polarised, light settings): 7 s (9 k-points) and 17 s (12 k-points) on 4 vCPUs (AMD EPYC).", "PBEsol+U relaxation (22 atoms, 72 k-points, spin-polarised, 8 steps): 23 s on 16 vCPUs (AMD EPYC).", "PBEsol+U single point with band energies, 2 runs (22 atoms, 162 k-points, spin-polarised): 11 s (bands at 25 k-points) and 36 s (bands at 157 k-points) on 16 vCPUs (AMD EPYC).", "PBEsol+U DFPT permittivity and Born charges with their ground state (22 atoms, 162 k-points, further k-points of its own for the field's response, spin-polarised): 3.1 min on 16 vCPUs (AMD EPYC).", "phono3py and FourPhonon, phonon Boltzmann transport with three-phonon scattering and randomly sampled four-phonon processes, after a fit of force constants to given forces (22 atoms, 270 three-phonon q-points): 4.7 min on 16 vCPUs (AMD EPYC).", "Together these used 15 vCPU-hours."]}}